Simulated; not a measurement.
{"material": "amorphous SiO₂/largely crystalline HfO₂ with an oxide layer of Eu, at 3.6×10¹⁴ cations/cm²", "family": "thinner and thicker dipole layers between amorphous silica and largely crystalline hafnia", "design": {"dopant": "Eu", "codopant": null, "share": 50, "cations": 4}, "added_cations_1e14_per_cm2": {"Eu": 3.63}, "method": "Learned potentials made this structure. NEP89 quenched the two films, and PET-MAD relaxed them, and then, with every mass set to 25 u, melted the middle of the stack at 5000 K, held it at 3200 K for 4.5 ps, cooled it to 1400 K in 9 ps and then to 100 K, and relaxed it. r²SCAN in VASP at 420 eV (PAW, Γ point, dipole correction) then relaxed it for up to 12 steps, towards 0.12 eV/Å. Atoms tagged 0 stayed where the potentials put them, and those tagged 2 moved as one body. A threshold shift is the vacuum step of a blank, which is the same stack with a layer of HfO₂, less this stack's. The learned potential is poor for open 4f shells, so it melted Y in place of Eu, and only the DFT relaxation tells the two apart. There Eu is trivalent, with its 4f electrons held in the core, so their levels are left out of the gap. Our DFT code has no PAW file of Eu, Gd or Yb with 4f in the core, so VASP calculated these cells. The undoped ones are our DFT code's. The blank's layer has as many cations as this one. What HSE06 adds to the blank is taken from a blank with eight. No cell was tested for whether bonds still join the silica to the hafnia.", "check_against_measurements": "At this dose the method failed its check. With La, Al and Y, mean shifts from the blank were 0.165 V off, where predicting no shift gives 0.166, though the three came out in the measured order. From the stack with no layer, which wasn't the check's zero, they were 0.05 V off. The measured values were interpolated or scaled from other doses, and the other elements and quantities are unchecked at this one. No measured shift was compared for Eu.", "limits": "There is no silicon channel, gate metal or fixed charge, and the layer was put at the interface by hand. The potentials have no explicit long-range electrostatics. PET-MAD's energies favour large dipoles more than r²SCAN's do, so it probably exaggerates differences between layers. The slab's free faces can set its gap. The melt's height is fixed by an assumed volume for each oxide, which the added thickness mostly repeats.", "note": "This is one small glass. Its step scatters from glass to glass by 0.6 to 1.2 V, depending on the layer, so only the mean of many is a prediction. A state's shares are of its weight inside VASP's PAW spheres, and another division would give other shares.", "zero_of_the_shifts": "The blank only adds HfO₂ to HfO₂, which should shift nothing, yet its vacuum step lies 0.21 ± 0.05 V from that of the stack with no layer, for an unknown cause. So the zero of these shifts is unsure by about that much, and those from the blank were mostly more negative than the measured ones.", "threshold_shift_of_all_cells_V": {"mean": -0.26, "standard_error": 0.078, "cells": 127, "mean_from_the_stack_with_no_layer": -0.049}, "r2SCAN": {"vacuum_step_hafnia_less_silica_eV": -0.425, "slab_gap_eV": 4.489, "highest_filled_state_shares": {"O": 0.95, "Si": 0.0, "Hf": 0.05, "Eu": 0.0}, "lowest_empty_state_shares": {"O": 0.29, "Si": 0.11, "Hf": 0.07, "Eu": 0.52}, "threshold_shift_V": -1.412, "largest_force_left_eV_per_angstrom": 0.708, "dopants": {"Eu": {"effective_coordination_number": 5.0, "oxygen_bond_angstrom": 2.281, "share_of_its_oxygens_on_Si": 0.4, "share_of_its_oxygens_on_Hf": 0.67}}, "Si_O_Si_bridges": 45, "oxygens_on_one_Si": 6, "O_O_bonds": 0}, "structure_from_the_learned_potentials": {"cell_angstrom": [10.5, 10.5, 28.0], "elements": "O Si Si O O Si Si O O Si O O O O O O Si Si O O O O O Si O O O O O Si O O Si Si Si O O O O O Si O Si O O Si O Si O O O O O O Si Si Si O Si O Si O O O O O Si Si Si O O O O O O O Hf O O Hf Hf O Hf O Hf O O Hf O O O Hf O O Hf O Hf O O Hf O O O O Hf O O O Hf Hf O O O Hf O Hf O Hf O O O Hf O Hf O Hf O O O Hf O O Hf O O Hf O Hf O O O Hf O O Eu O Eu O O Eu O Eu O O", "tags": "0111011010010010000011001111000001011000110100110100011000110100110110001221211212112121121222211112112222122112222121112112211212111221221121221111111111", "positions_angstrom": [[3.617, 1.126, 7.409], [10.178, 3.789, 12.012], [1.938, 9.887, 13.092], [8.329, 1.139, 10.364], [2.63, 7.328, 5.582], [6.833, 6.559, 11.771], [1.409, 1.439, 10.806], [6.095, 4.151, 5.819], [6.64, 6.163, 13.311], [1.507, 3.139, 6.205], [9.418, 0.23, 6.036], [1.883, 8.308, 9.962], [2.141, 4.634, 5.966], [0.182, 6.115, 6.028], [6.158, 2.68, 10.146], [10.441, 2.784, 5.873], [6.279, 2.517, 6.009], [1.749, 6.162, 6.358], [7.219, 9.412, 6.888], [8.988, 1.961, 7.959], [3.897, 3.712, 13.736], [0.347, 4.689, 13.147], [2.459, 2.173, 5.308], [8.832, 9.543, 6.989], [6.879, 1.541, 12.538], [4.445, 8.385, 10.988], [8.102, 5.994, 10.934], [2.779, 6.321, 11.337], [9.32, 8.074, 6.592], [2.61, 7.685, 8.678], [4.846, 8.746, 6.349], [6.202, 2.205, 7.608], [6.778, 5.261, 6.81], [5.88, 8.931, 10.429], [9.443, 6.507, 6.964], [0.334, 1.079, 9.681], [8.684, 3.334, 12.558], [1.699, 2.822, 7.8], [9.465, 6.393, 8.596], [7.808, 2.2, 5.558], [7.678, 2.573, 13.597], [5.474, 5.949, 11.016], [3.26, 8.761, 6.125], [10.049, 4.441, 10.51], [5.09, 1.649, 5.293], [9.194, 1.832, 6.334], [2.744, 1.856, 9.967], [1.564, 7.458, 11.315], [9.324, 9.931, 8.487], [6.417, 3.121, 14.477], [3.969, 6.852, 8.991], [2.619, 8.9, 7.603], [6.53, 4.688, 8.309], [0.071, 6.909, 11.052], [6.822, 1.383, 10.894], [3.077, 2.262, 8.436], [6.088, 8.315, 7.255], [6.265, 6.781, 6.765], [9.538, 5.968, 10.199], [0.716, 2.509, 11.832], [3.602, 1.123, 5.778], [5.971, 0.04, 10.536], [8.343, 5.433, 6.465], [1.749, 6.509, 7.966], [6.935, 8.179, 11.41], [8.65, 2.119, 14.864], [5.746, 3.326, 8.686], [9.351, 0.915, 9.143], [4.179, 6.8, 10.624], [5.972, 8.356, 8.888], [3.092, 10.142, 5.275], [4.138, 3.494, 8.536], [1.788, 8.31, 12.658], [0.272, 7.91, 20.701], [0.321, 9.661, 22.656], [9.233, 0.716, 16.912], [1.687, 9.659, 21.181], [3.231, 6.05, 15.285], [9.402, 2.573, 18.581], [6.936, 2.652, 21.2], [0.06, 7.856, 18.583], [5.524, 0.907, 20.711], [8.039, 2.523, 17.042], [4.168, 9.748, 18.869], [9.527, 4.404, 22.292], [1.344, 0.787, 17.114], [8.379, 9.657, 22.721], [0.027, 4.419, 18.515], [2.103, 2.431, 15.288], [8.047, 4.402, 20.913], [9.013, 4.425, 16.995], [6.935, 6.154, 21.199], [3.122, 9.657, 22.716], [8.381, 6.157, 22.721], [1.686, 2.658, 21.178], [6.713, 0.797, 17.004], [5.269, 7.906, 18.58], [6.676, 6.148, 19.061], [3.911, 0.923, 16.866], [6.939, 9.654, 21.195], [1.444, 9.642, 19.064], [1.436, 7.988, 17.081], [5.565, 2.653, 22.672], [5.52, 4.402, 20.713], [1.685, 6.159, 21.181], [2.802, 7.91, 20.897], [9.386, 9.627, 18.908], [8.05, 7.904, 20.908], [9.526, 7.906, 22.291], [5.292, 4.362, 18.43], [6.678, 9.668, 19.061], [5.521, 7.898, 20.713], [8.38, 2.652, 22.725], [9.528, 0.906, 22.29], [5.566, 6.151, 22.672], [2.733, 9.668, 17.457], [0.27, 4.408, 20.7], [5.315, 0.954, 18.526], [1.388, 2.673, 18.998], [9.398, 6.124, 18.871], [0.323, 2.659, 22.657], [2.66, 2.649, 17.354], [4.145, 2.605, 18.858], [4.269, 4.407, 22.293], [5.565, 9.655, 22.662], [2.704, 6.336, 17.167], [1.402, 6.169, 18.99], [2.804, 0.907, 20.895], [6.715, 2.744, 18.726], [4.269, 7.906, 22.293], [3.919, 8.072, 17.047], [6.663, 7.937, 17.12], [0.01, 0.841, 18.638], [2.8, 4.411, 20.897], [0.322, 6.157, 22.658], [7.941, 9.582, 17.482], [0.275, 0.912, 20.699], [4.27, 0.906, 22.292], [4.073, 3.985, 16.783], [6.468, 4.892, 16.783], [8.052, 0.905, 20.905], [7.931, 6.198, 17.458], [3.123, 2.658, 22.708], [3.123, 6.16, 22.713], [2.029, 4.485, 14.411], [3.264, 10.429, 13.86], [0.2, 1.245, 15.18], [4.167, 6.094, 18.584], [1.433, 4.488, 16.993], [4.198, 1.746, 14.524], [0.634, 10.171, 14.005], [5.338, 5.068, 14.71], [1.843, 0.192, 11.689], [9.131, 7.892, 17.044]]}, "structure_after_r2SCAN": {"cell_angstrom": [10.5, 10.5, 28.0], "elements": "O Si Si O O Si Si O O Si O O O O O O Si Si O O O O O Si O O O O O Si O O Si Si Si O O O O O Si O Si O O Si O Si O O O O O O Si Si Si O Si O Si O O O O O Si Si Si O O O O O O O Hf O O Hf Hf O Hf O Hf O O Hf O O O Hf O O Hf O Hf O O Hf O O O O Hf O O O Hf Hf O O O Hf O Hf O Hf O O O Hf O Hf O Hf O O O Hf O O Hf O O Hf O Hf O O O Hf O O Eu O Eu O O Eu O Eu O O", "tags": "0111011010010010000011001111000001011000110100110100011000110100110110001221211212112121121222211112112222122112222121112112211212111221221121221111111111", "positions_angstrom": [[3.617, 1.126, 7.409], [10.07, 3.742, 11.824], [1.774, 9.862, 13.23], [8.326, 1.1, 10.317], [2.63, 7.328, 5.582], [7.028, 6.75, 11.697], [1.449, 1.366, 10.836], [6.095, 4.151, 5.819], [7.159, 6.491, 13.253], [1.507, 3.139, 6.205], [9.418, 0.23, 6.036], [1.91, 8.36, 9.956], [2.141, 4.634, 5.966], [0.182, 6.115, 6.028], [6.16, 2.714, 10.135], [10.441, 2.784, 5.873], [6.279, 2.517, 6.009], [1.749, 6.162, 6.358], [7.219, 9.412, 6.888], [8.988, 1.961, 7.959], [4.141, 4.054, 12.989], [0.128, 4.557, 13.061], [2.459, 2.173, 5.308], [8.832, 9.543, 6.989], [6.818, 1.485, 12.423], [4.468, 8.462, 10.975], [8.138, 6.035, 10.771], [2.807, 6.402, 11.37], [9.32, 8.074, 6.592], [2.61, 7.685, 8.678], [4.846, 8.746, 6.349], [6.202, 2.205, 7.608], [6.778, 5.261, 6.81], [5.886, 9.009, 10.372], [9.443, 6.507, 6.964], [0.371, 0.935, 9.729], [8.491, 3.333, 12.021], [1.699, 2.822, 7.8], [9.465, 6.393, 8.596], [7.808, 2.2, 5.558], [7.628, 2.708, 13.265], [5.544, 6.111, 11.171], [3.26, 8.761, 6.125], [10.148, 4.435, 10.347], [5.09, 1.649, 5.293], [9.194, 1.832, 6.334], [2.746, 1.819, 9.961], [1.556, 7.52, 11.291], [9.324, 9.931, 8.487], [6.367, 3.262, 14.079], [3.969, 6.852, 8.991], [2.619, 8.9, 7.603], [6.53, 4.688, 8.309], [0.119, 6.877, 11.014], [6.82, 1.384, 10.788], [3.077, 2.262, 8.436], [6.088, 8.315, 7.255], [6.265, 6.781, 6.765], [9.6, 5.956, 10.138], [0.629, 2.438, 11.782], [3.602, 1.123, 5.778], [5.891, 0.114, 10.398], [8.343, 5.433, 6.465], [1.749, 6.509, 7.966], [7.038, 8.346, 11.282], [8.746, 2.538, 14.401], [5.746, 3.326, 8.686], [9.386, 0.901, 9.134], [4.232, 6.869, 10.641], [5.972, 8.356, 8.888], [3.092, 10.142, 5.275], [4.138, 3.494, 8.536], [1.634, 8.333, 12.659], [0.643, 8.354, 19.893], [0.692, 10.106, 21.848], [9.568, 1.224, 16.278], [2.058, 10.104, 20.373], [3.483, 6.5, 14.505], [9.786, 3.057, 17.922], [7.307, 3.097, 20.392], [0.443, 8.326, 17.769], [5.895, 1.352, 19.903], [8.331, 3.044, 16.515], [4.517, 10.217, 17.886], [9.898, 4.848, 21.484], [1.701, 1.337, 16.37], [8.75, 10.102, 21.913], [0.384, 4.869, 17.744], [2.452, 2.869, 14.532], [8.418, 4.847, 20.105], [9.392, 4.86, 16.265], [7.306, 6.598, 20.391], [3.493, 10.102, 21.908], [8.752, 6.601, 21.913], [2.057, 3.103, 20.37], [7.076, 1.253, 16.327], [5.62, 8.393, 17.775], [7.067, 6.588, 18.274], [4.3, 1.511, 16.018], [7.31, 10.099, 20.387], [1.806, 10.073, 18.198], [1.784, 8.377, 16.251], [5.936, 3.097, 21.864], [5.891, 4.847, 19.905], [2.056, 6.604, 20.373], [3.173, 8.354, 20.089], [9.748, 10.049, 18.138], [8.421, 8.349, 20.1], [9.897, 8.35, 21.483], [5.635, 4.839, 17.787], [7.033, 10.08, 18.282], [5.892, 8.343, 19.904], [8.751, 3.097, 21.917], [9.899, 1.351, 21.482], [5.937, 6.596, 21.864], [3.052, 10.072, 16.415], [0.641, 4.853, 19.892], [5.642, 1.385, 17.739], [1.771, 3.146, 18.234], [9.776, 6.59, 18.068], [0.694, 3.103, 21.849], [3.002, 3.119, 16.615], [4.51, 3.065, 18.052], [4.64, 4.851, 21.485], [5.936, 10.1, 21.854], [3.097, 6.719, 16.462], [1.785, 6.599, 18.192], [3.175, 1.352, 20.087], [7.062, 3.16, 18.15], [4.64, 8.35, 21.485], [4.269, 8.425, 16.255], [7.027, 8.359, 16.342], [0.391, 1.268, 17.872], [3.171, 4.856, 20.089], [0.693, 6.601, 21.85], [8.319, 10.031, 16.729], [0.646, 1.357, 19.891], [4.641, 1.35, 21.484], [4.267, 4.714, 16.212], [6.889, 5.08, 16.178], [8.424, 1.35, 20.097], [8.31, 6.631, 16.687], [3.494, 3.103, 21.9], [3.494, 6.604, 21.905], [2.249, 4.926, 13.656], [3.001, 10.237, 14.23], [0.418, 1.848, 14.48], [4.558, 6.59, 17.914], [1.719, 4.889, 16.185], [4.363, 2.004, 13.73], [0.391, 10.316, 13.845], [5.51, 5.374, 14.247], [2.043, 0.304, 11.879], [9.486, 8.337, 16.282]]}, "run_times": ["melt and quench of 2 cells with the learned potential PET-MAD, 64 runs (154 atoms): 1,886 to 5,614 s each on 4 vCPUs (AMD EPYC, Intel Xeon).", "r²SCAN relaxation in VASP, 127 runs (154 atoms): 874 to 3,984 s each on 16 vCPUs (AMD EPYC, Intel Xeon).", "HSE06 single point in VASP, 4 runs (154 atoms): 1,485 to 1,872 s each on 16 vCPUs (AMD EPYC, Intel Xeon)."]}